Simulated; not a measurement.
{"formula": "K2TlWBr8", "space_group": "P-1", "property": "band gap", "method": {"name": "HSE06, without phonons or spin–orbit coupling", "program": "dft", "known_error": "In our one test on a magnet of a 4d or 5d metal HSE06's gap was about 2 eV wider than the measured one, and in 44 magnetic insulators of 3d metals it missed by 0.7 eV on average."}, "notes": ["The least direct gap is taken within one spin.", "Spin–orbit coupling, which is left out, may narrow or close this gap.", "In our tests on 202 insulators with thallium, it took 0.15 eV off the gap in the median, and up to 1.0.", "An atomic sphere holds only a third to three quarters of a 4d or 5d ion's spin.", "Coordinates of k are in the reciprocal axes of the conventional cell.", "The remaining notes are on the crystal's structure and ground state.", "The magnetic orders were compared without spin–orbit coupling, which is strong on W, and can change which is lowest.", "r²SCAN+U+rVV10 can choose the wrong magnetic order, or give one to a crystal that really has none."], "caution": "The crystal's structure or ground state is in some doubt; see the notes after the results.", "values": {"band_gap_eV": 0.66, "gap_type": "between opposite spins", "valence_top_at": "zone-boundary point k = (0.5, 0, −0.5)", "conduction_bottom_at": "zone-boundary point k = (−0.5, 0.5, 0.5)", "least_direct_gap_eV": 0.78, "least_direct_gap_at": "zone-boundary point k = (−0.5, 0.5, 0.5)", "band_gap_with_spin_orbit_eV": null, "sizes_of_the_largest_moments_within_atomic_spheres_μB": {"W": 1.2, "Tl": 0.18, "Br": 0.15}}, "structure": {"cell": {"a": 6.363, "b": 7.81, "c": 8.844, "alpha": 91.82, "beta": 111.56, "gamma": 104.33}, "sites": [["K", "2i", 0.1434, 0.5432, 0.7806], ["Tl", "1a", 0, 0, 0], ["W", "1b", 0, 0, 0.5], ["Br", "2i", 0.2164, 0.877, 0.3521], ["Br", "2i", 0.2703, 0.3652, 0.1097], ["Br", "2i", 0.2969, 0.9718, 0.7854], ["Br", "2i", 0.2537, 0.3122, 0.5201]], "relaxed_in": "r²SCAN+U+rVV10 (U = 3 eV on W)", "starting_structure": "a calculated one from the Alexandria database"}, "ground_state": {"method": "r²SCAN+U+rVV10", "program": "dft", "energy_above_hull_meV_per_atom": 78, "band_gap_eV": 0.32, "band_gap_with_spin_orbit_eV": 0.32, "magnetic_order": "ferromagnetic"}, "notes_on_the_results": {"notes": ["The valence top is in the minority spin, and the conduction bottom in the other.", "HSE06 with spin–orbit coupling isn't set up here for magnets. The change that the coupling makes in r²SCAN+U+rVV10 would leave a gap of 0.65 eV, but what it does to this partly filled shell there needn't hold in HSE06.", "The remaining notes are on the crystal's structure and ground state.", "The crystal's relaxation moved far from the starting structure.", "The gap in r²SCAN+U+rVV10 may be too narrow, but a U on Mo or W can also open a gap in a crystal that is really a metal."]}, "run_times": {"this_property": ["HSE06 single point with band energies, 2 runs (12 atoms, 18 k-points, bands at 8 k-points, spin-polarised): 69 to 73 s each on 16 vCPUs (Intel Xeon).", "PBEsol+U single point, 6 runs (12 atoms, 8 k-points, spin-polarised): 14 to 16 s each on 4 vCPUs (Intel Xeon), summing to 88 s.", "PBEsol+U search for the lowest filling of the orbitals (12 atoms, 8 k-points, spin-polarised, light settings): 64 s on 4 vCPUs (Intel Xeon).", "Together these used 48 vCPU-minutes."]}}